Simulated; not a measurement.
{"material": "amorphous SiO₂/largely crystalline HfO₂ with an oxide layer of Tl, at 10.9×10¹⁴ cations/cm²", "family": "thinner and thicker dipole layers between amorphous silica and largely crystalline hafnia", "design": {"dopant": "Tl", "codopant": null, "share": 50, "cations": 12}, "added_cations_1e14_per_cm2": {"Tl": 10.88}, "method": "Learned potentials made this structure. NEP89 quenched the two films, and PET-MAD relaxed them, and then, with every mass set to 25 u, melted the middle of the stack at 5000 K, held it at 3200 K for 4.5 ps, cooled it to 1400 K in 9 ps and then to 100 K, and relaxed it. r²SCAN at 500 eV (PAW, Γ point, dipole correction) then relaxed it for up to 12 steps, towards 0.12 eV/Å. Atoms tagged 0 stayed where the potentials put them, and those tagged 2 moved as one body. The undoped stacks' and crystalline oxides' values were calculated beforehand in the DFT code, with the same PAW files. A threshold shift is the vacuum step of a blank, which is the same stack with a layer of HfO₂, less this stack's. The blank's layer has as many cations as this one. What HSE06 adds to the blank is taken from a blank with eight. No cell was tested for whether bonds still join the silica to the hafnia.", "check_against_measurements": "At this dose the method failed its check. With La, Al and Y, mean shifts from the blank were 0.37 V off, where predicting no shift gives 0.29, though the three came out in the measured order. From the stack with no layer, which wasn't the check's zero, they were 0.20 V off. The measured values were interpolated or scaled from other doses, and the other elements and quantities are unchecked at this one. No measured shift was compared for Tl.", "limits": "There is no silicon channel, gate metal or fixed charge, and the layer was put at the interface by hand. The potentials have no explicit long-range electrostatics. PET-MAD's energies favour large dipoles more than r²SCAN's do, so it probably exaggerates differences between layers. The slab's free faces can set its gap. The melt's height is fixed by an assumed volume for each oxide, which the added thickness mostly repeats.", "note": "This is one small glass. Its step scatters from glass to glass by 0.6 to 1.2 V, depending on the layer, so only the mean of many is a prediction. A state's shares are as the DFT code divides it among the atoms, and another division would give other shares.", "zero_of_the_shifts": "The blank only adds HfO₂ to HfO₂, which should shift nothing, yet its vacuum step lies 0.41 ± 0.05 V from that of the stack with no layer, for an unknown cause. So the zero of these shifts is unsure by about that much, and those from the blank were mostly more negative than the measured ones.", "threshold_shift_of_all_cells_V": {"mean": -1.462, "standard_error": 0.076, "cells": 119, "mean_from_the_stack_with_no_layer": -1.042}, "r2SCAN": {"vacuum_step_hafnia_less_silica_eV": 0.185, "slab_gap_eV": 2.819, "highest_filled_state_shares": {"O": 0.53, "Si": 0.01, "Hf": 0.03, "Tl": 0.43}, "lowest_empty_state_shares": {"O": 0.32, "Si": 0.03, "Hf": 0.02, "Tl": 0.64}, "threshold_shift_V": -1.421, "largest_force_left_eV_per_angstrom": 0.038, "dopants": {"Tl": {"effective_coordination_number": 2.45, "oxygen_bond_angstrom": 2.488, "share_of_its_oxygens_on_Si": 0.43, "share_of_its_oxygens_on_Hf": 0.62}}, "Si_O_Si_bridges": 45, "oxygens_on_one_Si": 6, "O_O_bonds": 0}, "structure_from_the_learned_potentials": {"cell_angstrom": [10.5, 10.5, 31.0], "elements": "O Si O O Si Si O O O O O Si O Si O Si O O Si O O O O Si Si O Si O Si O Si O O O Si Si O O Si O O O Si O Si O Si Si Si O O O Si Si O O O Si O O O O O O O Si O O O O O O O O O Hf Hf O O O O O O O O Hf O O O O O O O Hf O O O O O O Hf Hf O O O O Hf O Hf Hf O O O Hf Hf O O O O Hf O O O Hf O Hf O O O Hf Hf Hf O Hf O Hf O Hf Hf Hf Hf O O Hf O O Tl Tl Tl Tl O O Tl Tl Tl O Tl Tl Tl O Tl Tl", "tags": "100000110010011000101101101111001010101110010001001100001110001000001010212211122222122112221212211112211111122111121221112122222222221111221111111111111111111111", "positions_angstrom": [[8.922, 9.356, 9.887], [5.124, 1.172, 6.495], [5.323, 3.706, 8.833], [8.865, 1.651, 6.198], [7.66, 2.62, 6.716], [10.136, 1.412, 7.168], [5.674, 8.459, 12.7], [3.566, 0.308, 10.73], [8.237, 4.099, 6.464], [4.528, 6.225, 8.839], [10.116, 9.035, 12.035], [8.641, 9.618, 8.324], [7.549, 8.554, 5.473], [4.461, 1.396, 11.5], [3.493, 2.619, 11.926], [0.167, 6.698, 8.859], [8.772, 8.165, 7.622], [3.753, 8.69, 9.3], [2.764, 9.929, 9.655], [9.89, 0.076, 8.046], [0.28, 4.499, 14.58], [5.058, 0.701, 12.824], [0.75, 8.021, 8.062], [9.683, 7.457, 11.821], [10.274, 9.957, 10.666], [2.434, 0.303, 8.358], [6.813, 8.418, 11.484], [8.042, 7.382, 11.815], [2.412, 3.653, 11.237], [3.324, 4.536, 10.244], [5.025, 7.752, 8.883], [9.002, 6.321, 5.654], [5.768, 1.846, 10.573], [10.246, 2.674, 8.196], [9.52, 3.59, 15.157], [6.013, 2.256, 9.029], [10.105, 1.052, 10.601], [3.163, 4.462, 7.435], [10.322, 2.573, 9.916], [1.669, 4.558, 12.33], [7.22, 9.98, 11.826], [3.552, 1.296, 6.114], [1.809, 5.321, 7.133], [8.169, 4.421, 15.3], [9.44, 5.14, 6.682], [1.423, 5.681, 8.686], [2.34, 0.419, 6.748], [1.017, 5.485, 13.53], [8.935, 7.883, 6.014], [7.305, 10.165, 7.6], [1.311, 9.536, 10.273], [2.103, 6.38, 14.258], [4.047, 4.688, 8.827], [1.264, 8.144, 6.513], [5.156, 1.198, 8.132], [0.493, 4.634, 6.413], [6.182, 8.02, 10.03], [6.176, 10.042, 13.146], [9.288, 3.558, 10.584], [9.471, 5.82, 8.16], [0.996, 1.225, 6.343], [10.416, 8.448, 5.61], [10.32, 6.458, 12.884], [2.024, 6.709, 6.267], [6.22, 2.295, 6.004], [6.49, 9.203, 6.552], [7.465, 2.416, 8.32], [5.609, 8.139, 7.407], [10.223, 6.976, 10.356], [2.268, 9.375, 6.226], [1.382, 2.843, 10.302], [5.518, 10.246, 5.817], [4.538, 5.023, 25.477], [10.35, 10.487, 16.398], [7.022, 10.272, 23.71], [8.497, 3.272, 25.096], [9.479, 6.57, 21.393], [5.4, 8.564, 21.788], [2.67, 7.106, 20.834], [1.772, 3.269, 23.711], [4.54, 8.521, 25.474], [7.019, 3.273, 23.714], [9.744, 3.281, 23.509], [4.54, 1.522, 25.474], [5.688, 10.397, 19.624], [5.907, 5.023, 24.004], [4.497, 10.274, 23.517], [3.636, 4.749, 20.711], [9.245, 2.383, 19.455], [1.772, 6.769, 23.713], [2.098, 1.517, 25.524], [9.792, 1.524, 25.463], [8.461, 1.626, 21.628], [0.659, 5.019, 23.996], [0.246, 6.728, 19.813], [7.352, 8.523, 25.525], [2.097, 5.017, 25.526], [5.285, 7.097, 19.508], [0.501, 5.066, 21.91], [5.809, 1.47, 21.904], [9.922, 1.403, 17.712], [0.662, 8.518, 23.994], [4.494, 6.774, 23.518], [5.804, 5.091, 21.918], [7.344, 8.197, 17.699], [3.576, 1.861, 20.769], [7.369, 1.394, 19.797], [9.286, 2.331, 14.145], [6.779, 8.537, 19.469], [0.662, 1.518, 23.993], [7.353, 1.521, 25.524], [0.112, 8.533, 21.795], [2.748, 9.966, 20.614], [9.604, 10.395, 21.436], [1.761, 1.371, 20.13], [2.098, 8.52, 25.524], [0.289, 10.317, 19.756], [7.021, 6.772, 23.714], [1.775, 10.27, 23.708], [1.777, 5.225, 20.146], [2.069, 5.264, 18.2], [1.521, 1.521, 18.162], [9.791, 5.024, 25.47], [9.777, 3.222, 21.29], [9.792, 8.521, 25.465], [8.498, 6.77, 25.098], [4.492, 3.277, 23.519], [9.745, 6.773, 23.509], [7.35, 5.022, 25.527], [3.243, 3.268, 25.103], [8.498, 10.27, 25.094], [5.909, 1.521, 24.002], [9.748, 10.273, 23.509], [3.244, 10.268, 25.1], [7.91, 7.388, 20.643], [4.966, 3.304, 21.276], [0.55, 1.412, 21.849], [4.598, 6.65, 21.294], [3.244, 6.768, 25.103], [5.91, 8.522, 24.002], [4.593, 10.428, 21.295], [1.081, 3.319, 20.189], [8.634, 4.787, 20.929], [1.424, 8.513, 19.999], [10.107, 3.008, 16.572], [6.178, 3.037, 19.735], [0.22, 6.587, 17.163], [7.634, 5.123, 9.967], [8.589, 8.88, 15.804], [2.809, 8.414, 13.443], [8.11, 9.978, 20.242], [6.713, 10.222, 14.606], [0.438, 0.704, 14.077], [6.175, 1.569, 16.179], [2.381, 3.447, 16.659], [1.901, 8.338, 18.119], [6.746, 6.281, 15.38], [2.34, 10.154, 16.678], [7.662, 3.146, 12.695], [7.882, 1.038, 17.834], [7.432, 5.07, 18.781], [3.832, 6.871, 17.396]]}, "structure_after_r2SCAN": {"cell_angstrom": [10.5, 10.5, 31.0], "elements": "O Si O O Si Si O O O O O Si O Si O Si O O Si O O O O Si Si O Si O Si O Si O O O Si Si O O Si O O O Si O Si O Si Si Si O O O Si Si O O O Si O O O O O O O Si O O O O O O O O O Hf Hf O O O O O O O O Hf O O O O O O O Hf O O O O O O Hf Hf O O O O Hf O Hf Hf O O O Hf Hf O O O O Hf O O O Hf O Hf O O O Hf Hf Hf O Hf O Hf O Hf Hf Hf Hf O O Hf O O Tl Tl Tl Tl O O Tl Tl Tl O Tl Tl Tl O Tl Tl", "tags": "100000110010011000101101101111001010101110010001001100001110001000001010212211122222122112221212211112211111122111121221112122222222221111221111111111111111111111", "positions_angstrom": [[8.937, 9.354, 9.878], [5.124, 1.172, 6.495], [5.323, 3.706, 8.833], [8.865, 1.651, 6.198], [7.66, 2.62, 6.716], [10.136, 1.412, 7.168], [5.738, 8.466, 12.72], [3.598, 0.324, 10.71], [8.237, 4.099, 6.464], [4.528, 6.225, 8.839], [10.133, 9.056, 12.031], [8.641, 9.618, 8.324], [7.549, 8.554, 5.473], [4.498, 1.39, 11.506], [3.535, 2.621, 11.923], [0.167, 6.698, 8.859], [8.772, 8.165, 7.622], [3.753, 8.69, 9.3], [2.777, 9.939, 9.661], [9.89, 0.076, 8.046], [0.469, 4.585, 14.6], [5.084, 0.673, 12.821], [0.75, 8.021, 8.062], [9.716, 7.479, 11.824], [10.285, 9.968, 10.659], [2.434, 0.303, 8.358], [6.834, 8.415, 11.47], [8.076, 7.394, 11.804], [2.437, 3.624, 11.221], [3.324, 4.533, 10.233], [5.025, 7.752, 8.883], [9.002, 6.321, 5.654], [5.79, 1.846, 10.569], [10.246, 2.674, 8.196], [9.788, 3.54, 15.094], [6.013, 2.256, 9.029], [10.103, 1.058, 10.576], [3.163, 4.462, 7.435], [10.36, 2.576, 9.917], [1.665, 4.54, 12.273], [7.228, 9.988, 11.745], [3.552, 1.296, 6.114], [1.809, 5.321, 7.133], [8.366, 4.267, 15.227], [9.44, 5.14, 6.682], [1.423, 5.681, 8.686], [2.34, 0.419, 6.748], [1.113, 5.529, 13.467], [8.935, 7.883, 6.014], [7.305, 10.165, 7.6], [1.324, 9.548, 10.271], [2.249, 6.444, 14.074], [4.047, 4.688, 8.827], [1.264, 8.144, 6.513], [5.156, 1.198, 8.132], [0.493, 4.634, 6.413], [6.187, 8.005, 10.024], [6.256, 10.06, 13.12], [9.39, 3.607, 10.585], [9.471, 5.82, 8.16], [0.996, 1.225, 6.343], [10.416, 8.448, 5.61], [10.36, 6.467, 12.869], [2.024, 6.709, 6.267], [6.22, 2.295, 6.004], [6.49, 9.203, 6.552], [7.465, 2.416, 8.32], [5.609, 8.139, 7.407], [10.249, 7.0, 10.354], [2.268, 9.375, 6.226], [1.441, 2.785, 10.271], [5.518, 10.246, 5.817], [5.184, 4.876, 25.229], [10.803, 10.494, 16.082], [7.669, 10.125, 23.462], [9.144, 3.125, 24.848], [10.097, 6.42, 21.16], [6.021, 8.416, 21.525], [3.291, 6.972, 20.524], [2.419, 3.122, 23.463], [5.186, 8.374, 25.226], [7.666, 3.126, 23.466], [10.391, 3.134, 23.261], [5.187, 1.375, 25.226], [6.243, 10.244, 19.375], [6.554, 4.876, 23.756], [5.144, 10.127, 23.269], [4.24, 4.61, 20.427], [9.771, 2.281, 19.278], [2.419, 6.622, 23.465], [2.744, 1.37, 25.276], [10.439, 1.377, 25.215], [9.109, 1.489, 21.466], [1.305, 4.872, 23.748], [0.849, 6.576, 19.572], [7.998, 8.376, 25.277], [2.744, 4.87, 25.278], [5.919, 6.941, 19.256], [1.149, 4.921, 21.655], [6.452, 1.311, 21.621], [10.394, 1.28, 17.54], [1.308, 8.371, 23.746], [5.14, 6.627, 23.27], [6.402, 4.942, 21.666], [7.892, 8.174, 17.418], [4.158, 1.698, 20.576], [7.933, 1.269, 19.73], [9.63, 2.356, 13.991], [7.378, 8.403, 19.235], [1.309, 1.371, 23.745], [7.999, 1.374, 25.276], [0.748, 8.394, 21.547], [3.345, 9.821, 20.318], [10.22, 10.247, 21.213], [2.356, 1.225, 19.858], [2.744, 8.373, 25.276], [0.846, 10.186, 19.498], [7.668, 6.625, 23.466], [2.421, 10.123, 23.46], [2.377, 5.08, 19.871], [2.595, 5.126, 17.912], [2.038, 1.386, 17.886], [10.437, 4.878, 25.222], [10.418, 3.091, 21.075], [10.439, 8.374, 25.217], [9.145, 6.623, 24.85], [5.139, 3.13, 23.271], [10.392, 6.626, 23.261], [7.997, 4.875, 25.279], [3.89, 3.121, 24.855], [9.145, 10.124, 24.846], [6.556, 1.374, 23.754], [10.395, 10.126, 23.261], [3.891, 10.121, 24.852], [8.58, 7.24, 20.317], [5.526, 3.171, 21.05], [1.194, 1.265, 21.596], [5.207, 6.504, 21.036], [3.891, 6.621, 24.855], [6.557, 8.376, 23.754], [5.171, 10.277, 21.056], [1.687, 3.17, 19.917], [9.237, 4.64, 20.781], [2.009, 8.375, 19.756], [10.435, 2.943, 16.469], [6.735, 2.901, 19.512], [0.643, 6.56, 16.962], [7.653, 5.018, 10.194], [9.047, 8.977, 15.405], [2.923, 8.461, 13.231], [8.637, 9.838, 20.144], [6.91, 10.274, 14.521], [0.865, 0.865, 13.81], [6.237, 0.921, 16.676], [2.743, 3.355, 16.334], [2.394, 8.246, 17.842], [7.196, 6.411, 15.526], [2.732, 10.042, 16.34], [7.555, 3.058, 13.16], [8.41, 0.837, 17.738], [8.038, 4.854, 18.612], [4.272, 6.772, 17.168]]}, "run_times": ["melt and quench of 2 cells with the learned potential PET-MAD, 64 runs (162 atoms): 2,665 to 5,609 s each on 4 vCPUs (AMD EPYC, Intel Xeon).", "r²SCAN relaxation, 119 runs (162 atoms): 107 to 829 s each on 16 vCPUs (AMD EPYC, Intel Xeon).", "HSE06 single point, 4 runs (162 atoms): 426 to 900 s each on 16 vCPUs (AMD EPYC, Intel Xeon)."]}